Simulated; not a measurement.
{"fragment": "N(CH3)3", "formula": "C3H9N", "face": "W(110)", "about": "Part of a network of reactions for the thermal atomic layer deposition of W on itself. The slab was cut from the crystal at rev-vdW-DF2's lattice (a = 3.172 Å), and is 6.7 Å thick, with its lowest 50% of atoms held. In rev-vdW-DF2's tests of this slab with Cl, CO and an adatom, a finer k-mesh than the energies' moved an energy of adsorption by up to 0.04 eV (2.1%), a wider cell (where the site was the same) by 0.010 eV (0.5%), and more held layers by 0.02 eV (0.8%), where the percentages are of those energies' mean size.", "method": "Plane-wave PAW DFT. rev-vdW-DF2 made the structures and vibrations, from starts that learned potentials proposed, and r²SCAN+rVV10, optB88-vdW and RPBE are single points on those structures. optB88-vdW is close kin to rev-vdW-DF2, so their agreement shows little, and RPBE has no dispersion, so it binds large fragments too weakly. A star marks what is adsorbed. Each fragment is alone in its cell on a clean face, where a film that grows is crowded and rough. Energies are electronic, with no zero-point energy unless they say so. The slab is W64, with its lowest 32 atoms held, in a cell of 1.14 nm² by 25 Å, with a dipole correction. Its k-mesh is 3×3 for structures and 3×3 for energies, which are extrapolated from a Gaussian smearing of 0.2 eV. Each energy had a search for lower electronic states. rev-vdW-DF2's also tested for a magnet, and the other methods have spin only where it found one. Free molecules and solids were relaxed in rev-vdW-DF2 too, in cells and meshes of their own, and each method has one cutoff for them and the slab. Atoms count as bonded within 1.22 times the sum of their covalent radii plus 0.1 Å, and hollows of different stacking aren't told apart. Wavenumbers are with the slab held still, so by the reduced mass the stretch of a bond to one of its atoms is too low, by up to about half where that atom is much the lighter.", "search": "The learned potential PET-MAD relaxed 112 starts, which were made by docking it at random sites. It then tried 64 changes to the lowest. Another learned potential relaxed 144 more starts. DFT relaxed 2 of the proposed structures.", "known_errors": ["Against 9 binding energies of H, O and small molecules on Ru, Rh and Ir, derived from measurements, the mean absolute error was 0.33 eV (29% of the mean size) in rev-vdW-DF2, 0.49 (43%) in r²SCAN+rVV10, 0.33 (29%) in optB88-vdW and 0.29 (25%) in RPBE. In rev-vdW-DF2, all of them were too strong. RPBE's error is mostly that of NH₃ and two alkanes, which it binds too weakly or not at all. In rev-vdW-DF2, 7 differences between them of over 0.2 eV (0.61 on average) were 25% off, and 100% had the right sign. So rev-vdW-DF2 missed our pass mark (0.2 eV and 25%, with differences under 50% off and 85% right in sign). Trends between faces are barely tested. No measured case had a halogen, a precursor or a large ligand, or was on Mo or a compound.", "A random 75 early fragments were searched again, about three times as hard and from another seed. In rev-vdW-DF2 that found a state over 0.1 eV lower (3% of a mean formation energy) in 6 of them, by at most 0.8 eV. The larger ones among them had had about 50 to 65 starts on PET-MAD, where later ones have 112."], "adsorption_energy_eV": {"reaction": "N(CH3)3(g) → N(CH3)3*", "rev-vdW-DF2": -1.23, "r²SCAN+rVV10": -1.43, "optB88-vdW": -1.28, "RPBE": -0.17, "range": "1.26 eV, 123% of their mean size (0.20 eV without RPBE)", "signs": "agree"}, "formation_energy_eV": {"reaction": "3 CH4(g) + NH3(g) → N(CH3)3* + 3 H2(g)", "rev-vdW-DF2": 1.39, "r²SCAN+rVV10": 1.53, "optB88-vdW": 1.33, "RPBE": 2.99, "range": "1.66 eV, 92% of their mean size (0.20 eV without RPBE)", "signs": "agree"}, "desorption": {"about": "Whole, by detailed balance with an ideal gas, assuming that every collision sticks with no barrier, on 15 sites a nm². It may react sooner. The adsorbate's atoms vibrate harmonically on a rigid slab, with imaginary modes and those under 50 cm⁻¹ raised to that, which understates the entropy of what is loosely bound.", "°C": [200, 300, 400], "rev-vdW-DF2_zero_point_change_on_adsorbing_eV": 0.05, "free_energy_of_adsorption_at_10_Pa_eV": {"rev-vdW-DF2": [0.06, 0.31, 0.56], "r²SCAN+rVV10": [-0.14, 0.12, 0.37], "optB88-vdW": [0.01, 0.26, 0.51]}, "log10_rate_constant_per_s": {"rev-vdW-DF2": [4.6, 6.7, 8.1], "r²SCAN+rVV10": [2.5, 5.0, 6.7], "optB88-vdW": [4.1, 6.3, 7.8], "range": [2.1, 1.7, 1.4]}, "unbound_at_this_structure_or_too_weakly_bound_for_a_rate_in": ["RPBE"]}, "in_rev-vdW-DF2": {"bonded": "N to 1 W", "bonds_to_the_slab_Å": {"N5–W(s)": [2.42]}, "own_bonds_Å": {"C1–N5": 1.49, "N5–C6": 1.49, "N5–C10": 1.49}, "bader_charge_e": -0.01, "bader_charges_e": {"C1": 0.28, "N5": -0.97, "C6": 0.28, "C10": 0.28}, "work_function_eV": {"clean": 5.02, "with_it": 4.0}, "d_band_centre_of_the_bonded_atoms_when_clean_eV": 0.0, "largest_move_of_a_slab_atom_Å": 0.14, "wavenumbers_cm-1": "41 62 75 161 221 233 303 351 359 417 421 495 805 963 964 1015 1069 1070 1179 1207 1207 1367 1372 1402 1402 1408 1415 1433 1437 1441 2879 2882 2889 2943 2947 2972 3006 3009 3011", "structure_Å": "C1 0.00 0.00 3.07; H2 -0.84 0.59 2.67; H3 -0.02 0.06 4.18; H4 -0.11 -1.05 2.76; N5 1.28 0.54 2.56; C6 1.42 1.92 3.08; H7 2.38 2.35 2.78; H8 1.35 1.91 4.19; H9 0.60 2.55 2.69; C10 2.38 -0.27 3.15; H11 3.35 0.12 2.83; H12 2.29 -1.31 2.82; H13 2.31 -0.23 4.26; W(s) 1.38 0.49 0.14"}, "run_times": ["a search for a fragment's poses with the learned potential PET-MAD (77 atoms): 282 s on 16 vCPUs (AMD EPYC).", "relaxations with a learned potential, and not DFT (77 atoms): 13 s on one shared H100.", "rev-vdW-DF2 relaxation of a slab, 3 runs (64 to 77 atoms): 78 to 525 s each on 16 vCPUs (Intel Xeon).", "rev-vdW-DF2 single point on a slab, with a search for lower electronic states, 3 runs (64 to 77 atoms): 122 to 431 s each on 16 vCPUs (AMD EPYC, Intel Xeon).", "r²SCAN+rVV10 single point on a slab, with a search for lower electronic states, 2 runs (64 to 77 atoms): 151 to 632 s each on 16 vCPUs (AMD EPYC, Intel Xeon).", "optB88-vdW single point on a slab, with a search for lower electronic states, 2 runs (64 to 77 atoms): 45 to 54 s each on 16 vCPUs (AMD EPYC).", "RPBE single point on a slab, with a search for lower electronic states, 2 runs (64 to 77 atoms): 29 to 42 s each on 16 vCPUs (AMD EPYC).", "rev-vdW-DF2 force constants of an adsorbate by finite differences in the DFT code, 3 runs (77 atoms): 703 to 3,174 s each on 16 vCPUs (AMD EPYC, Intel Xeon)."]}